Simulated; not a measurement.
{"formula": "Ba2NdCu3O6", "space_group": "P4/mmm", "property": "relaxed structure and formation energy", "method": {"name": "r²SCAN", "program": "our DFT code", "known_error": "On compounds of trivalent lanthanides with 4f in the core in our tests, it missed measured volumes by 1.5% and five formation enthalpies by 0.1 eV per atom on average. Its competing phases and elements may have used any of our builds. Put on one zero, their energies agreed within 0.13 meV per atom in nine of ten, but about one magnetic run in fifty ended in another state."}, "notes": ["A learned potential took the relaxation's first steps, and DFT finished it. No distortion of lower symmetry was looked for, except any that an order of spins or orbitals brings, so the crystal may be unstable against one.", "The hull is built from a list of measured and predicted phases of these elements, in the same method. Most of those were relaxed by a learned potential and then loosely by DFT, which in a few left the potential's cell as it was.", "A label such as Cu1 counts that element's sites, in the structure's order.", "The formation energy is relative to bcc Ba, double hcp Nd, fcc Cu and O₂ molecules.", "Our list of phases has no other structure of this formula, so none was compared.", "Nd is calculated as trivalent, with its 4f electrons held in the core, so their moment and levels are left out. Its PAW file is pslibrary's, regenerated with an added f projector that was set by agreement with VASP.", "Without a U, r²SCAN can turn an insulating oxide or halide with moments into a metal.", "r²SCAN can give a metal moments that are too large, or that the real one lacks, and can choose the wrong order."], "caution": "Some of these results are doubtful; see the notes after them.", "structure": {"cell": {"a": 3.889, "c": 11.931}, "sites": [["Ba", "2g", 0, 0, 0.3091], ["Nd", "1a", 0, 0, 0], ["Cu", "1d", 0.5, 0.5, 0.5], ["Cu", "2h", 0.5, 0.5, 0.1441], ["O", "2h", 0.5, 0.5, 0.3495], ["O", "4i", 0, 0.5, 0.1288]], "relaxed_in": "r²SCAN", "before_relaxation": {"source": "a calculated one from the Materials Project", "space_group": "P4/mmm", "cell": {"a": 3.925, "c": 12.142}, "sites": [["Ba", "2g", 0, 0, 0.3059], ["Nd", "1a", 0, 0, 0], ["Cu", "1d", 0.5, 0.5, 0.5], ["Cu", "2h", 0.5, 0.5, 0.1411], ["O", "2h", 0.5, 0.5, 0.352], ["O", "4i", 0, 0.5, 0.1277]]}}, "values": {"formation_energy_eV_per_atom": -2.093, "energy_above_hull_meV_per_atom": 0, "band_gap_eV": 0.0, "states_at_fermi_level_per_eV_per_atom": 0.12, "unenhanced_sommerfeld_coefficient_mJ_per_K2_per_mol_of_atoms": 0.27, "density_g_per_cm3": 6.49, "volume_Å3_per_atom": 15.03, "magnetic_order_without_4f_moments": "antiferromagnetic", "kind_of_order_is_decided_in_this_method": true, "net_moment_without_4f_moments_μB_per_formula_unit": 0.0, "dimensions_of_bonding": 3, "is_polar": false, "nearest_neighbours_Å": {"Cu–O": 1.8, "Nd–O": 2.48, "Ba–O": 2.79}, "neighbours": {"Ba": "8 O (4 at 2.79 and 4 at 2.90 Å)", "Nd": "8 O at 2.48 Å [NdO₈ cube]", "Cu1": "2 O at 1.80 Å (180° apart)", "Cu2": "5 O (4 at 1.95 and 1 at 2.45 Å) [CuO₅ square pyramid]", "O1": "2 Cu at 1.80 and 2.45 Å (180° apart) and 4 Ba at 2.79 Å", "O2": "2 Cu at 1.95 Å (169° apart), 2 Nd at 2.48 Å and 2 Ba at 2.90 Å"}, "shortest_distances_of_other_pairs_Å": {"Nd–Cu": 3.24, "Ba–Cu": 3.38, "Cu–Cu": 3.44, "Ba–Nd": 3.69, "Ba–Ba": 3.89, "Nd–Nd": 3.89}, "lowest_mixture_of_other_formulas": [{"formula": "Ba4Nd2Cu6O13", "space_group": "Fmmm", "share_of_atoms": 0.521, "formation_energy_eV_per_atom": -2.055, "structure_is_from": "the Materials Project"}, {"formula": "BaCu2O2", "space_group": "I4_1/amd", "share_of_atoms": 0.208, "formation_energy_eV_per_atom": -1.495, "structure_is_from": "the Materials Project"}, {"formula": "BaNd2CuO5", "space_group": "P4/mbm", "share_of_atoms": 0.188, "formation_energy_eV_per_atom": -2.863, "structure_is_from": "the Materials Project"}, {"formula": "BaCuO2", "space_group": "Cmcm", "share_of_atoms": 0.083, "formation_energy_eV_per_atom": -1.864, "structure_is_from": "the Materials Project"}], "energy_above_that_mixture_meV_per_atom": -18}, "notes_on_the_results": {"notes": ["The states at the Fermi level are averaged over about 0.1 eV. Its bands overlap so little that this average may be what gives it most of them, so they and the Sommerfeld coefficient are only rough.", "Through its 8 O, Ba shares faces with 4 Ba, 1 Nd and 4 Cu, and corners with 4 Ba, 4 Nd and 4 Cu. Through its 8 O, Nd shares faces with 2 Ba, edges with 4 Nd and 8 Cu, and corners with 8 Ba. Through its 2 O, Cu1 shares corners with 8 Ba and 2 Cu (Cu–O–Cu 180°). Through its 5 O, Cu2 shares faces with 4 Ba, edges with 4 Nd, and corners with 5 Cu (Cu–O–Cu 169 to 180°).", "The relaxed crystal is itself among the listed phases, one from the Materials Project, and the Materials Project or the COD lists a sample in its space group.", "Holding 4f in the core leaves false steps in formation energy from one lanthanide to the next. In our tests against measurement, and relative to La₂O₃, the sesquioxides in plain r²SCAN are bound too weakly by 0.4 eV for each Pr, 0.25 for Nd and 0.1 for Sm, and too strongly by up to 0.1 for Tb to Er and 0.2 for Tm. Gd's and Lu's, with 4f in the valence, are 0.15 and 0.2 too weak on that scale. The steps are smaller in alloys. The energy above the hull mostly cancels these steps. r²SCAN binds monovalent Cu in oxides too weakly against divalent Cu and the metal, by about 0.1 eV for each Cu atom in our test against measurement. So it makes Cu₂O unstable against CuO and Cu, though the real one is stable. A frozen 4f shell overstates the lanthanides' contraction.", "Any gap is under 0.05 eV, as the valence and conduction bands touch or nearly do."]}, "run_times": {"relaxation_and_ground_state": ["Our DFT code, r²SCAN single point, 13 runs: from 8 s (12 atoms, 144 k-points, light settings) to 41 s (24 atoms, 72 k-points, spin-polarised, light settings) on 4 vCPUs (AMD EPYC), summing to 5.4 min.", "Our DFT code, r²SCAN single point, 6 runs (spin-polarised): from 16 s (12 atoms, 486 k-points) to 34 s (24 atoms, 72 k-points, light settings) on 16 vCPUs (AMD EPYC), summing to 2.2 min.", "Our DFT code, r²SCAN relaxation, 3 runs (spin-polarised): from 18 s (12 atoms, 196 k-points, 5 steps) to 62 s (24 atoms, 294 k-points, 6 steps) on 16 vCPUs (AMD EPYC), summing to 99 s.", "Our DFT code, r²SCAN single point with band energies, 3 runs (24 atoms, 294 k-points, spin-polarised): from 36 s (bands at 12 k-points) to 76 s (bands at 215 k-points) on 16 vCPUs (AMD EPYC), summing to 2.6 min.", "Together these used 2.1 vCPU-hours."]}}